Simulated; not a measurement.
{"formula": "PtBi2", "space_group": "Pa-3", "property": "phonon-limited electrical resistivity", "method": {"name": "Harmonic phonons and their coupling to the electrons by linear response in PBEsol, with spin–orbit coupling, and then the Boltzmann equation, whose result our own script scales to the converged plasma energy", "program": "dft", "known_error": "In our tests on 16 heavy metals it gave 0.6 to 1.3 times the measured resistivities, and typically 0.85 times."}, "notes": ["The mesh of phonons stands for a supercell 12 Å wide. The electrons' smearing of 0.4 eV, with which the phonons were calculated, can hide a weak charge-density wave. For the sums over the Fermi surface, the phonons and their coupling were interpolated onto a much denser mesh.", "The wire is a square one along an edge of the cubic cell, whose walls scatter every electron diffusely. Wires in other directions may differ: in our two tests on cubic metals, they gave up to 7% more in NiAl, and about twice as much in ReO₃.", "In our tests on 19 superconductors, which were without spin–orbit coupling, λ in PBEsol missed the value inferred from experiment by a factor of 1.4 on average.", "It's in PBEsol since we don't run r²SCAN's linear response with spin–orbit coupling.", "The remaining notes are on the crystal's structure and ground state.", "A real form can lie above another if it is made at high pressure or temperature. DFT can also misrank two forms, as r²SCAN puts rutile above anatase, and hcp Co above bcc."], "caution": "Some of these results are doubtful; see the notes after them.", "structure": {"cell": {"a": 6.734}, "sites": [["Pt", "4a", 0, 0, 0], ["Bi", "8c", 0.3709, 0.3709, 0.3709]], "relaxed_in": "r²SCAN+rVV10", "starting_structure": "a measured one from the Crystallography Open Database"}, "values": {"resistivity_300K_microohm_cm": 37, "resistivity_rise_300K_percent_per_K": 0.34, "resistivity_77K_microohm_cm": 8.0, "resistivity_of_8nm_wire_along_best_of_three_axes_300K_microohm_cm": 110, "current_weighted_mean_free_path_300K_nm": 16, "drude_lifetime_300K_fs": 29, "electronic_thermal_conductivity_by_wiedemann_franz_300K_W_per_m_K": 20, "plasma_energy_eV": 2.1, "root_mean_square_fermi_speed_1e6_m_per_s": 0.49, "states_of_both_spins_at_fermi_level_per_eV_per_atom": 0.19, "electron_phonon_coupling_lambda": 0.14, "transport_electron_phonon_coupling": 0.14, "phonon_energy_below_which_half_of_the_transport_coupling_lies_meV": 8.2, "phonon_energy_below_which_half_of_the_resistivity_at_77K_lies_meV": 7.7}, "measured": ["The measured resistivity is 40 μΩ cm, at 300 K, by electrical transport measurements, on a single crystal (Gao et al., arXiv:1609.02626, 2016).", "A measured resistivity includes scattering by defects, and in a magnet by spins.", "Measured: resistivity 40 μΩ cm (single crystal, 300 K, dc transport in the)."], "ground_state": {"method": "r²SCAN+rVV10", "program": "dft", "energy_above_hull_meV_per_atom": 7, "magnetic_order": "none"}, "notes_on_the_results": {"notes": ["A separate calculation in r²SCAN, without spin–orbit coupling, gave 23 μΩ cm at 300 K, so either value may be well off.", "The values aren't for the structure given, but for the one to which it relaxes again in PBEsol without dispersion forces or spin–orbit coupling, where its volume is 0.6% smaller.", "The density of states is averaged over much less than 0.1 eV, and a mean over that range differs from it.", "In μΩ cm, the resistivity is 1207 times the transport coupling, λ_tr, over the square of the plasma energy in eV, times 0.99 for how fully 300 K excites the phonons, and times 1.05 for the rest: the current favours the states that scatter least, and the bands change within kT of the Fermi level. The rise with temperature and the value at 77 K are by Ziman's formula, which at 77 K lay 10 to 80% above the full Boltzmann equation in our tests.", "The mean free path isn't scaled to the converged plasma energy, and its convergence with the mesh for the Fermi surface wasn't checked. With an eighth of the points on the mesh for the Fermi surface, the resistivity comes out within 1%, and the wire's differs by under 1%. The full mesh's density of states is within 3% of the converged one. The phonons' own mesh wasn't refined. At q = (0.5, 0, 0) and q = (0.5, 0.5, 0.5) in the reciprocal axes of the cell that is given, where a distortion would double the primitive cell, the phonons are merely interpolated, so an instability there could be missed.", "The remaining notes are on the crystal's structure and ground state.", "The crystal lies 7 meV per atom above another structure of this formula, one from the Materials Project in space group Pbca.", "Spin–orbit coupling takes the ground state's density of states at the Fermi level from 0.27 to 0.20 per eV per atom."]}, "run_times": {"this_property": ["PBEsol single point, 2 runs (12 atoms): 4 s (32 k-points) and 9 s (432 k-points) on 4 vCPUs (AMD EPYC).", "PBEsol relaxation (12 atoms, 128 k-points, 6 steps): 10 s on 4 vCPUs (AMD EPYC).", "PBEsol+SOC DFPT electron–phonon coupling with its ground state, Boltzmann resistivity and Eliashberg equations (12 atoms, 108 k-points, 4-point q-mesh, 2,048-point fine k- and q-mesh): 49 min on 60 vCPUs (AMD EPYC).", "Together these used 49 vCPU-hours."]}}